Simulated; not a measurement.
{"property": "adsorption energy", "adsorbate": "F2", "adsorbate_name": "fluorine", "adsorbate_formula": "F2", "surface": "bare α-Al₂O₃(0001)", "series": ["Adsorption of the halogens on bare α-Al₂O₃(0001), changing the halogen", "Adsorption of fluorinating gases on bare α-Al₂O₃(0001), changing the gas", "Adsorption of F2 on bare oxides, changing the oxide", "Adsorption of F2 on α-Al₂O₃(0001), changing how the surface is ended"], "definition": "The energy of the slab with one adsorbate, less those of the relaxed clean slab and the free adsorbate, so that a negative one means binding. It has no zero-point, thermal or spin–orbit term.", "method": "Plane-wave PAW DFT, with a dipole correction and Gaussian smearing of 0.01 eV, extrapolated to none. r²SCAN+rVV10 relaxed the slabs at a cutoff of 570 eV with the Γ point. rev-vdW-DF2, RPBE-D3 and HSE06-D3 are self-consistent single points on those structures, at 510 eV. D3 is the dftd3 library's, with zero damping for RPBE and Becke–Johnson damping for HSE06. The free adsorbate is in a box, at Γ. The DFT code's cutoffs are the middle of a smooth edge, and its single points have its search for lower electronic states. Its runs with the adsorbate are spin-polarised, with a free moment. This state may have a partly filled band, so it and the clean slab also had single points with a Γ-centred 3×3 mesh. Those move its energy in r²SCAN+rVV10 only by 0.02 eV (0% of the first value), and the first mesh's values are kept.", "slab": "The slab was cut from the bulk crystal, with 4 Al–O₃–Al layers, of which the lowest is held. Its back is bare and relaxed. Its cell has 56 Al and 84 O, and one adsorbate on one side, which is 0.73 per nm².", "search": "The learned potential PET-MAD with D3 proposed poses from 80 starts and 24 further moves, and a second search proposed other sites for a product. DFT took a few steps in 6 trials, and went on to relax 3. The search was for the whole molecule, and didn't look for its reactions, whose products may lie much lower. Starts were put in contact, so a barrier may lie between the gas and a structure here.", "known_errors": "Against 25 measured energies of small molecules on bare MgO, TiO₂ and ZnO, r²SCAN+rVV10 passed our check. It missed them by 0.12 eV on average (20% of their mean), always binding too strongly, and changes between like cases by 0.08 eV (23%). The other methods' errors in the energies were 9% in rev-vdW-DF2, 17% in RPBE-D3, 24% in HSE06-D3 and 19% in ωB97M-V. None of those adsorbates split or took the slab's atoms, so this case counts as unchecked. In 76 adsorptions of molecules on silicon and, less often, its oxide and nitride, mostly weak ones, the mean differences from our values corrected to CCSD(T) were 8% (0.05 eV) for r²SCAN+rVV10, 10% for rev-vdW-DF2, 12% for ωB97M-V, 15% for RPBE-D3 and 17% for HSE06-D3. In 70 random cases, two searches that were at least as thorough as this one differed by over 0.05 eV in five (by up to 1.2 eV, or about 50%), and in a sixth only one of them found a minimum with the molecule whole. So a lower structure is missed in a few per cent or more. In 25 cases, 1.3 to 2 times the area moved the energy by 0.02 eV on average (1%), and 0.19 at most. In 27 cases on nine crystalline faces, a slab half as thick again moved it by 0.01 eV on average (1%) and 0.08 at most, but on rutile TiO₂(110) the thickness moved it by up to 0.3 eV (12%).", "doubts": ["Some of these results are doubtful; see the notes after them."], "outcome": "No start stayed whole when DFT relaxed it, even one that began with no bond to the surface, so there is no value for the whole adsorbate. The rest is for the lowest product of those starts or of the same at other sites, which needn't be the lowest that there is.", "energy_of_that_product_eV": {"r²SCAN+rVV10": -5.12, "rev-vdW-DF2": -5.16, "RPBE-D3": -5.1, "HSE06-D3": -4.16}, "agreement": "The 4 functionals agree on the sign. They span 1.00 eV, or 20% of r²SCAN+rVV10's value.", "in_r²SCAN+rVV10": {"geometry": {"about": "A bond here is a distance within 0.4 Å of the sum of two covalent radii, or 0.3 Å with H.", "binding": "It is split into 2 × F (bonded to the surface's Al). Within the adsorbate 1 F–F bond opened.", "bonds_to_the_surface": {"adsorbate F to surface Al (which had bonds to 3 O)": {"ang": [1.65, 1.65], "bond_index_ICOBI": [0.66, 0.65]}}, "height_of_its_lowest_F_over_the_outermost_Al_and_O_ang": 2.24, "largest_move_in_the_slab_but_for_H_ang": {"Al": 0.55}, "shortest_distance_to_its_periodic_images_ang": 8.37}, "rVV10's_term_within_the_whole_eV": -0.06, "bader_charges_e": {"net_on_the_adsorbate's_atoms": -1.75, "at_its_closest_bonds_before_and_after": {"adsorbate F": [0.0, -0.88], "surface Al (which had bonds to 3 O)": [2.55, 2.6]}}, "dipole_of_the_free_adsorbate_debye": 0.0, "shift_of_the_vacuum_level_on_adsorption_eV": 1.17, "moments_muB": {"free_adsorbate": 0.0, "clean_slab": 0.0, "slab_with_the_adsorbate": 2.0, "of_which_on_the_adsorbate_by_hirshfeld": 0.02, "largest_on_an_atom_of_the_slab": {"O": 0.5}}, "other_relaxed_structures": [{"binding": "It is split into F (bonded to the surface's Al) and F (bonded to the surface's O). Within the adsorbate 1 F–F bond opened.", "moment_muB": 0.0, "energy_from_the_same_zero_eV": -3.23}], "structure": {"about": "In Å, from the slab's nearest atom, with z along the outward normal.", "cell_ang": [[12.576, 0.0, 0.0], [-6.288, 10.891, 0.0], [0.0, 0.0, 24.0]], "adsorbate": ["F -0.21 -0.14 1.63", "F -0.88 4.56 1.65"], "nearest_atoms_of_the_slab": ["Al 0.00 0.00 0.00", "Al -1.03 4.61 0.01", "O -1.22 -1.06 -0.84", "O 0.49 4.04 -0.80", "O -1.23 6.20 -0.70", "O -2.21 3.55 -0.72", "O 1.48 -0.63 -0.69", "O -0.30 1.56 -0.74", "O -2.94 0.88 -0.70", "O 0.56 -3.09 -0.67", "O 1.34 6.63 -0.67"]}}, "orbital_levels_from_the_vacuum_eV": {"about": "A thin slab's edges differ from a thick crystal's, and may be those of either face. An empty level within 1.2 eV of the vacuum is left out.", "r²SCAN+rVV10": {"clean_slab_over_the_whole_zone": {"highest_filled": -6.63, "lowest_empty": -1.29}, "free_adsorbate": {"highest_filled": -9.88, "lowest_empty": -5.14}, "with_the_adsorbate_on_the_mesh": {"highest_filled": -7.51, "lowest_empty": -7.34, "shares_of_those_on_the_adsorbate": [0.01, 0.01]}}, "HSE06": {"clean_slab_over_the_whole_zone": {"highest_filled": -7.37}, "free_adsorbate": {"highest_filled": -11.32, "lowest_empty": -4.13}, "with_the_adsorbate_on_the_mesh": {"highest_filled": -8.25, "lowest_empty": -7.29, "shares_of_those_on_the_adsorbate": [0.01, 0.01]}}}, "notes_on_the_results": {"doubts": ["With the adsorbate the slab has little or no gap in r²SCAN+rVV10, so the energy may depend more than usual on the cell, the mesh and the functional."]}, "runs_below": "They are those on the slab with its adsorbate, and any that ran out of memory. The references' had like inputs, and are left out with their warnings. The first steps were stopped after six on purpose, which the DFT code can call a failure.", "run_times": ["search for poses with the learned potential PET-MAD-S 1.6.0 and D3 (142 atoms): 844 s on 16 vCPUs (Intel Xeon).", "r²SCAN+rVV10 first steps from several poses in the DFT code, 2 runs (142 atoms): 143 to 277 s each on 8 vCPUs (Intel Xeon).", "r²SCAN+rVV10 relaxation, 3 runs (142 atoms): 208 to 722 s each on 8 vCPUs (AMD EPYC, Intel Xeon).", "relaxations with a learned potential, and not DFT (142 atoms): 22 s on one shared H100.", "r²SCAN+rVV10 single point, 3 runs (142 atoms): 94 to 541 s each on 8 vCPUs (AMD EPYC).", "rev-vdW-DF2 and RPBE single points (142 atoms): 354 s on 8 vCPUs (AMD EPYC).", "HSE06 single point (142 atoms): 26 s on one H200.", "r²SCAN+rVV10 single point (142 atoms): 605 s on 16 vCPUs (Intel Xeon)."]}